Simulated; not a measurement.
{"formula": "Hg4BeSe5", "space_group": "I-4", "property": "point defect", "of": {"defect": "Hg on Se's site", "site_is_one_of": [["Se", "2c", 0, 0.5, 0.25], ["Se", "8g", 0.0843, 0.8201, 0.789]]}, "method": {"name": "HSE06 supercell at one k-point, with the atoms held where r²SCAN+rVV10 left them after a search in PBEsol, and corrected for its size", "program": "VASP 6.6.1, with our DFT code for the band gap and the permittivities, and pydefect 0.10.1 for the correction"}, "notes": ["A shallow level's depth isn't the hybrid's own, since the model takes its mass and permittivity from the study in r²SCAN.", "The remaining notes are on the crystal's structure and ground state.", "With spin–orbit coupling a gap in r²SCAN+rVV10 is usually too narrow, so it needn't be nearer the real one than the gap without."], "caution": "Some of these results are doubtful; see the notes after them.", "values": {"host_band_gap_eV": 0.62, "stable_charges": [2, 1, 0], "transition_levels": [{"charges": "+2/+1", "above_valence_band_eV": 0.62, "below_conduction_band_eV": 0.0, "kind": "shallow donor"}, {"charges": "+1/0", "above_valence_band_eV": 0.62, "below_conduction_band_eV": 0.0, "kind": "shallow donor"}]}, "structure": {"cell": {"a": 9.336, "c": 5.957}, "sites": [["Hg", "8g", 0.1011, 0.2874, 0.4983], ["Be", "2a", 0, 0, 0], ["Se", "2c", 0, 0.5, 0.25], ["Se", "8g", 0.0843, 0.8201, 0.789]], "relaxed_in": "r²SCAN+rVV10", "starting_structure": "a calculated one, made by putting other elements into a structure from the Materials Project or the Crystallography Open Database and relaxing it with the learned potential PET-OMat"}, "ground_state": {"method": "r²SCAN+rVV10", "program": "our DFT code", "energy_above_hull_meV_per_atom": 35, "magnetic_order": "none"}, "notes_on_the_results": {"notes": ["Charges from +2 to −4 were calculated, in a supercell of 50 atoms whose images lie 11.1 Å apart. There, at one mean-value k-point, away from Γ, VASP relaxed 24 defect structures with PBEsol, and then, with r²SCAN+rVV10, the best at each charge that the defect held. A relaxation stops, often at its first step in the second functional, once it is predicted to gain under 4 meV more in the first or 8 meV in the second, and that gain is counted. One that runs out of steps may have up to 50 meV left. The size correction (after Kumagai and Oba) uses a static permittivity of 18.8 to 20.0 by axis, from our DFT code's perturbation theory with r²SCAN. That functional gives this crystal a direct gap of only 0.16 eV, so the permittivity is a rough one, from a coarse k-mesh that avoids the points of high symmetry.", "VASP then ran HSE06 on two of the defect's structures and on the perfect cell, with the atoms held. Those are the states that were stable in r²SCAN or might become so, and the hybrid hasn't tested any other charge. The valence-band top is the perfect cell's highest level, moved by r²SCAN's step from its k-point to the true top, and the gap of 0.6 eV is HSE06's by our DFT code. Spin–orbit coupling is left out, and may narrow that gap by up to a few tenths of an eV.", "As the Fermi level rises through the gap, the defect's charge goes from +2 to +1, then 0. (+2/+1) is shallow: no deeper state of its electron was found, and a hydrogen-like model with a calculated band mass of 0.061 free-electron masses binds it by under 0.01 eV. (+1/0) is shallow: no deeper state of its electron was found, and a hydrogen-like model with a calculated band mass of 0.061 free-electron masses binds it by under 0.01 eV. No negative state was found to be stable in the gap.", "Counting from the valence-band top, the study from r²SCAN+rVV10's energies, in the same gap, has (+2/+1) shallow, under 0.01 eV from the conduction-band bottom by a hydrogen-like model; (+1/0) shallow, under 0.01 eV from the conduction-band bottom by a hydrogen-like model.", "At a charge of +2, it has 1 Be at 2.70 Å and 3 Hg at 3.12 to 3.16 Å, where Se had 1 Be at 2.24 Å and 3 Hg at 2.65 to 2.69 Å.", "It didn't settle on every site, so a lower one may have been missed.", "With so narrow a gap in r²SCAN the bands are far from parabolic, so the band mass is rough, and so is a shallow level's depth. Only the nearest neighbours are listed, so longer bonds may be left out.", "The remaining notes are on the crystal's structure and ground state.", "In r²SCAN+rVV10, a gap as narrow as this crystal's is often half the real one, or less."], "on_the_method": {"known_error": "This sort of defect wasn't checked systematically, but donors' levels deeper than 0.1 eV were 0.3 eV from measured ones on average, and anion vacancies' 0.5 eV."}}, "run_times": {"this_property": ["Our DFT code, r²SCAN single point, 2 runs (10 atoms): 8 s (32 k-points) and 15 s (160 k-points) on 4 vCPUs (AMD EPYC).", "Our DFT code, r²SCAN single point with band energies (10 atoms, 96 k-points, bands at 91 k-points): 10 s on 16 vCPUs (AMD EPYC).", "Our DFT code, r²SCAN single point with band energies, 2 runs (10 atoms, 96 k-points, bands at 3 k-points): 10 s each on 4 vCPUs (AMD EPYC).", "Our DFT code, HSE06 single point (10 atoms, 81 k-points): 86 s on 16 vCPUs (Intel Xeon).", "Our DFT code, HSE06 single point with band energies (10 atoms, 81 k-points, bands at 3 k-points): 81 s on 16 vCPUs (AMD EPYC).", "Our DFT code, r²SCAN single point with band energies (10 atoms, 81 k-points, bands at 4 k-points): 15 s on 4 vCPUs (Intel Xeon 6975P-C).", "Our DFT code, r²SCAN DFPT permittivity and Born charges with their ground state (10 atoms, 45 k-points): 12 min on 4 vCPUs (Intel Xeon 6975P-C).", "Our DFT code, r²SCAN DFPT Γ-point phonons with their ground state (10 atoms, 45 k-points): 93 min on 4 vCPUs (AMD EPYC).", "pydefect, finite-size charge corrections, 29 runs: 2 to 4 s each on 4 vCPUs, summing to 68 s.", "Its runs, timed or not, include those on the perfect crystal, and the semilocal search for the defect's structures."]}}